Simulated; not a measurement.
{"film": "amorphous SnO₂", "guest": "Os", "charge": "−1", "method": "Plane-wave PAW DFT in our DFT code, at Γ, in fixed periodic cells with one added atom of the guest. Many starts were proposed by a learned potential, and r²SCAN found every structure here, with a cutoff of 330 eV, coarse grids and a held total spin. Energies are single points at those structures, with a free spin and the program's search for lower electronic states, in r²SCAN, r²SCAN+rVV10 and PBEsol at 570 eV, and in HSE06 and DD-PBE0 at 510 eV. (The cutoffs are smooth, and the program's warnings quote their upper ends, 10% higher.) Another method may prefer another site, spin or path than r²SCAN's. DD-PBE0 is PBE0 with 1/ε∞ of exact exchange, here 0.23. A full shell with a wide gap was tested for a magnetic state only in r²SCAN. There is no spin–orbit coupling, and no thermal or zero-point term. A cell's highest filled and lowest empty Kohn–Sham levels are given where they lie at the guest, shifted for its images, which can put them outside the gap.", "cells": "The film is modelled by 6 periodic cells, with no surface, which were chosen from 8 for a low energy and a wide gap. First the learned potential PET-MAD-S 1.6 quenched them from the melt at a median rate of about 60 K/ps, with springs to keep hot anions from pairing. r²SCAN, in an earlier build of our DFT code, then aged each by keeping whichever of over 100 local disturbances lowered it, and r²SCAN+rVV10 relaxed it to zero stress. This record uses 2 of them.", "check_against_measurements": "This film and charge haven't been checked. In the method's main check, which it missed, singly charged ions' barriers in SiO₂ and As₂Se₃ were about a quarter too low. Six looser comparisons were from 56% too low to 31% too high, and four disputed or doubtful measurements were missed by factors of 2 to 9.", "known_errors": "Cells' barriers scatter by a median 21% of their mean. A missed chain leaves a barrier too high, and a missed site too low. Searched twice as hard from another seed, 11 barriers under 2.8 eV moved by a mean of 7% (37% at worst). Higher ones are usually too high: 11 moved by a mean of 12% (39% at worst), mostly downwards. The RPA, at r²SCAN's structures, differed from 113 full shells' barriers by a mean of 4%, and VASP's r²SCAN from 14 barriers by 1%. In cells four times as large, 9 barriers at charge +1 moved by a mean of 1.4%, and 3 other saddles weren't found again. Real films have rarer and deeper traps, and other defects, than a few small cells do.", "film_alone": {"atoms_in_a_cell": {"O": 70, "Sn": 35}, "density_g_per_cm3": 6.86, "r²SCAN_permittivity_at_Γ_as_a_median_of_three_cells": {"static": 14.66, "optical": 4.26}, "gap_at_Γ_eV": {"r²SCAN": 1.22, "r²SCAN+rVV10": 1.19, "PBEsol": 0.62, "HSE06": 2.26, "DD-PBE0": 2.8}}, "definitions": "A cell's barrier is the highest top on the lowest chain of hops found that takes the guest from its lowest site to a site at least 10 Å away, and counts from the lowest site. The search, in r²SCAN, pulled the guest from the low sites in many directions, ran elastic bands between some of them, converged the saddles that mattered, and relaxed to both sides of each. The other methods were run only at the first site and r²SCAN's one or two highest tops, so they can miss their own highest. It's that atom's own barrier, with no field and no other defect. The charge is the whole cell's, and the barrier has no correction for its images. The film's strain energy is that of its atoms as they stand, with the guest taken away, over the untouched film. Its lasting change compares the last site with the first, each emptied and relaxed. Two of the film's atoms count as bonded up to 0.33 Å over their covalent radii's sum, unless both are Si, Ge, B or P and they share two or more N, O or C neighbours. A bond is listed as broken or made only if their distance also changes by over 0.5 Å, and a metal's contacts with metals, Si or Ge aren't listed.", "mean_barrier_eV": {"r²SCAN": 3.29, "r²SCAN+rVV10": 3.29, "PBEsol": 3.01, "HSE06": 3.46, "DD-PBE0": 3.45}, "methods_spread_percent_of_r²SCAN's": 14, "methods_agree_on_the_cells'_order": true, "rates": {"about": "log₁₀ of the rate a second of such a move, from each method's mean barrier, with an assumed prefactor of 10¹³ a second, no field, and the film and the charge unchanged. An error of 0.2 eV is 1.5 powers of ten at 400 °C.", "100 °C": {"r²SCAN": -31.4, "r²SCAN+rVV10": -31.4, "PBEsol": -27.7, "HSE06": -33.7, "DD-PBE0": -33.6, "r²SCAN's_slowest_and_fastest_cells": [-37.0, -25.9]}, "400 °C": {"r²SCAN": -11.6, "r²SCAN+rVV10": -11.6, "PBEsol": -9.5, "HSE06": -12.9, "DD-PBE0": -12.8, "r²SCAN's_slowest_and_fastest_cells": [-14.7, -8.6]}}, "by_cell": {"cell 1": {"search": "6 paths that a learned potential proposed, 285 pulls and 34 bands met 282 sites and 36 converged saddles, in 18,762 force calls, of which the last 440 gained little or nothing.", "barrier_eV": {"r²SCAN": 2.88, "r²SCAN+rVV10": 2.88, "PBEsol": 2.68, "HSE06": 3.13, "DD-PBE0": 3.13}, "r²SCAN": {"lowest_site": {"film's_bonds_changed": {"broken": {"Sn–O": 12}, "made": {"Sn–O": 11}}, "neighbours_Å": "O 1.99, O 2.00, O 2.00, O 2.04, O 2.15, O 2.21", "guest's_Bader_charge_e": 1.7, "cell's_moment_μB": 1.0, "guest's_Hirshfeld_moment_μB": 0.76, "highest_filled_level": {"over_the_film's_valence_edge_eV": 2.78, "share_on_the_guest": 0.64}, "film's_strain_energy_eV": 7.25, "atoms_within_3.6_Å_of_the_guest_xyz": "O 0.11 0.59 1.89; O -0.03 -1.95 0.44; O -0.01 -0.11 -2.00; O -0.05 2.02 -0.31; O 2.08 -0.49 -0.25; O -2.11 0.26 0.59; Sn 1.69 -2.58 -0.39; Sn -0.18 2.78 1.55; Sn -1.90 0.27 2.65; Sn -0.48 2.59 -2.20; Sn -1.69 -0.73 -3.01"}, "highest_top": {"distance_from_the_lowest_site_Å": 6.1, "film's_bonds_changed_since_then": {"broken": {"Sn–O": 10}, "made": {"Sn–O": 13}}, "neighbours_Å": "O 1.88, O 1.99, O 2.11, O 2.20, Sn 2.50, O 2.62, Sn 2.77", "guest's_Bader_charge_e": 0.92, "cell's_moment_μB": 1.0, "guest's_Hirshfeld_moment_μB": 0.67, "lowest_empty_level": {"over_the_film's_valence_edge_eV": 2.78, "share_on_the_guest": 0.48}, "film's_strain_energy_eV": 5.2, "atoms_within_3.6_Å_of_the_guest_xyz": "O 1.74 0.68 0.18; O -1.12 0.13 1.64; O -0.58 -2.03 0.02; O 1.05 -0.95 -1.68; Sn -0.81 0.50 -2.31; O -2.13 1.33 -0.77; Sn -0.62 2.66 0.43; Sn 0.09 -1.88 2.20; O 1.90 -2.09 1.22; Sn 2.42 0.61 -1.81; O 0.79 2.05 2.17; Sn -0.03 -2.66 -1.93; O -3.17 -0.94 -0.02; O -1.49 -1.32 -2.67; Sn 3.05 -0.37 1.43; O 1.50 -0.41 3.03; O 0.92 1.29 -3.03; Sn -0.14 0.88 3.45; Sn -3.25 0.72 1.35"}, "hops": [{"top_eV": 1.85, "neighbours_at_the_top_Å": "O 1.89, O 1.89, O 1.99, O 2.06, Sn 2.85", "next_site_eV": 0.85, "neighbours_there_Å": "O 1.97, O 2.02, O 2.06, O 2.11, O 2.12, Sn 2.67", "guest_moves_Å": 2.4, "film's_largest_move_Å": 1.1, "lesser_sites_passed": 3}, {"top_eV": 1.95, "neighbours_at_the_top_Å": "O 1.98, O 2.04, O 2.11, O 2.13, O 2.19, Sn 2.65, Sn 3.25", "next_site_eV": 0.18, "neighbours_there_Å": "O 1.74, O 2.04, O 2.07, O 2.11, Sn 2.67, Sn 2.73", "guest_moves_Å": 3.1, "film's_largest_move_Å": 2.6, "lesser_sites_passed": 5}, {"top_eV": 2.28, "neighbours_at_the_top_Å": "O 1.81, O 1.84, O 2.06, O 2.29, Sn 2.59, Sn 2.61", "next_site_eV": 0.87, "neighbours_there_Å": "O 1.94, O 2.01, O 2.02, O 2.14, Sn 2.56, O 2.59, Sn 2.63", "guest_moves_Å": 1.7, "film's_largest_move_Å": 1.3, "lesser_sites_passed": 1}, {"top_eV": 2.88, "neighbours_at_the_top_Å": "O 1.88, O 1.99, O 2.11, O 2.20, Sn 2.50, O 2.62, Sn 2.77", "next_site_eV": 1.27, "neighbours_there_Å": "O 1.84, O 1.91, O 2.08, O 2.35, Sn 2.50, Sn 2.56", "guest_moves_Å": 1.6, "film's_largest_move_Å": 1.0}, {"top_eV": 2.37, "neighbours_at_the_top_Å": "O 1.88, O 2.03, O 2.07, Sn 2.49, Sn 2.62", "next_site_eV": 0.7, "neighbours_there_Å": "O 1.81, O 1.92, O 2.12, Sn 2.50, Sn 2.56", "guest_moves_Å": 2.9, "film's_largest_move_Å": 1.2, "lesser_sites_passed": 7}, {"top_eV": 2.61, "neighbours_at_the_top_Å": "O 2.02, O 2.05, O 2.18, O 2.35, O 2.36, Sn 2.53", "next_site_eV": 1.97, "neighbours_there_Å": "O 2.01, O 2.04, O 2.04, O 2.18, Sn 2.45, O 2.67", "guest_moves_Å": 2.5, "film's_largest_move_Å": 1.0, "lesser_sites_passed": 1}], "film's_bonds_changed_at_the_end": {"broken": {"Sn–O": 13}, "made": {"Sn–O": 13}}, "lasting_change_in_the_film_eV": -2.08}}, "cell 2": {"search": "401 pulls and 25 bands met 303 sites and 32 converged saddles, in 20,755 force calls, of which the last 4,585 gained little or nothing.", "barrier_eV": {"r²SCAN": 3.7, "r²SCAN+rVV10": 3.69, "PBEsol": 3.33, "HSE06": 3.8, "DD-PBE0": 3.77}, "r²SCAN": {"lowest_site": {"film's_bonds_changed": {"broken": {"Sn–O": 4}, "made": {"Sn–O": 4}}, "neighbours_Å": "O 1.96, O 2.02, O 2.07, O 2.12, Sn 2.52", "guest's_Bader_charge_e": 0.94, "cell's_moment_μB": 1.0, "guest's_Hirshfeld_moment_μB": 0.76, "highest_filled_level": {"over_the_film's_valence_edge_eV": 2.43, "share_on_the_guest": 0.65}, "film's_strain_energy_eV": 4.58, "atoms_within_3.6_Å_of_the_guest_xyz": "O 1.02 -1.35 -0.99; O 1.24 1.50 -0.53; O -1.66 -1.20 0.25; O -1.35 1.45 0.76; Sn 1.09 -0.99 2.05; O -2.13 0.43 -1.91; Sn -3.00 0.57 -0.03; O 0.53 0.59 -3.04; O 2.66 -1.67 0.87; Sn 2.21 2.16 1.06; O 1.94 0.85 2.61; Sn -1.41 -3.10 -0.72; Sn 1.15 -1.30 -3.02; Sn -1.06 1.97 -2.79; O -0.58 -1.28 3.30; O -0.48 -2.52 -2.51; O 0.60 2.93 2.01"}, "highest_top": {"distance_from_the_lowest_site_Å": 3.6, "film's_bonds_changed_since_then": {"broken": {"Sn–O": 12}, "made": {"Sn–O": 8}}, "neighbours_Å": "O 1.94, O 2.10, O 2.18, O 2.31, O 2.32, Sn 2.47, Sn 2.67", "guest's_Bader_charge_e": 0.94, "cell's_moment_μB": 1.0, "guest's_Hirshfeld_moment_μB": 0.8, "highest_filled_level": {"over_the_film's_valence_edge_eV": 1.87, "share_on_the_guest": 0.57}, "lowest_empty_level": {"over_the_film's_valence_edge_eV": 3.07, "share_on_the_guest": 0.65}, "film's_strain_energy_eV": 6.14, "atoms_within_3.6_Å_of_the_guest_xyz": "O 0.06 0.78 1.78; O -0.26 -0.74 -1.94; O 0.71 1.98 -0.60; O -1.77 1.49 -0.02; O -0.68 -2.10 0.72; Sn 1.83 -1.61 0.43; Sn -1.83 -1.73 -0.86; Sn -0.41 2.66 1.02; O 2.52 -0.69 -1.58; Sn -1.20 0.96 -2.69; O 3.09 0.47 1.04; O 1.16 -1.87 2.45; O -2.78 -0.09 -1.97; O -3.20 -1.06 0.62; Sn 0.67 -0.19 3.41"}, "hops": [{"top_eV": 1.87, "neighbours_at_the_top_Å": "O 1.90, O 1.91, O 2.03, O 2.29, Sn 2.47, O 2.53, Sn 2.72", "next_site_eV": 0.72, "neighbours_there_Å": "O 1.98, O 1.99, O 2.06, O 2.06, O 2.22, Sn 2.39", "guest_moves_Å": 2.5, "film's_largest_move_Å": 1.0, "lesser_sites_passed": 2}, {"top_eV": 3.7, "top_is": "the highest point of a pull or a band, as no saddle converged", "neighbours_at_the_top_Å": "O 1.94, O 2.10, O 2.18, O 2.31, O 2.32, Sn 2.47, Sn 2.67", "next_site_eV": 1.94, "neighbours_there_Å": "O 1.95, O 2.07, O 2.07, O 2.24, O 2.42, Sn 2.49", "guest_moves_Å": 3.3, "film's_largest_move_Å": 2.0, "lesser_sites_passed": 5}, {"top_eV": 3.02, "neighbours_at_the_top_Å": "O 1.96, O 2.07, O 2.11, O 2.27, Sn 2.62", "next_site_eV": 1.72, "neighbours_there_Å": "O 1.92, O 2.02, O 2.11, O 2.18, O 2.19, Sn 2.48", "guest_moves_Å": 2.3, "film's_largest_move_Å": 1.0, "lesser_sites_passed": 2}, {"top_eV": 3.11, "neighbours_at_the_top_Å": "O 2.02, O 2.03, O 2.05, O 2.21, Sn 2.52, Sn 2.55, O 2.63, O 2.64", "next_site_eV": 0.99, "neighbours_there_Å": "O 1.96, O 1.97, O 2.16, O 2.18, O 2.19, Sn 2.58", "guest_moves_Å": 2.2, "film's_largest_move_Å": 1.3, "lesser_sites_passed": 1}, {"top_eV": 3.67, "neighbours_at_the_top_Å": "O 1.91, O 2.02, O 2.04, O 2.29, Sn 2.52, Sn 2.58", "next_site_eV": 0.06, "neighbours_there_Å": "O 1.88, O 2.06, O 2.07, O 2.10, O 2.23, Sn 2.43", "guest_moves_Å": 3.9, "film's_largest_move_Å": 1.4, "lesser_sites_passed": 5}, {"top_eV": 2.37, "neighbours_at_the_top_Å": "O 1.88, O 1.89, O 2.04, O 2.57, Sn 2.59", "next_site_eV": 2.1, "neighbours_there_Å": "O 1.92, O 1.93, O 2.15, O 2.15, O 2.22, Sn 2.63", "guest_moves_Å": 2.9, "film's_largest_move_Å": 2.0, "lesser_sites_passed": 1}], "film's_bonds_changed_at_the_end": {"broken": {"Sn–O": 23}, "made": {"Sn–O": 23}}, "lasting_change_in_the_film_eV": 1.7}}}, "doubts": ["Some of these results are doubtful; see the notes after them."], "notes_on_the_results": {"doubts": ["At the lowest site in cell 1, in r²SCAN, r²SCAN+rVV10, PBEsol, HSE06 and DD-PBE0, an electron lies in the film, away from the guest.", "At the lowest site in cell 1, the program questions the state or energy in HSE06 and DD-PBE0 (gap_may_close).", "At the highest top in cell 1, in HSE06 and DD-PBE0, an electron lies in the film, away from the guest.", "At the highest top in cell 1, the program questions the state or energy in HSE06 and DD-PBE0 (gap_may_close).", "The search in cell 1 was still finding lower chains or sites near its end.", "At the lowest site in cell 2, in r²SCAN, r²SCAN+rVV10, PBEsol, HSE06 and DD-PBE0, an electron lies in the film, away from the guest.", "At the lowest site in cell 2, the program questions the state or energy in HSE06 and DD-PBE0 (gap_may_close).", "At the highest top in cell 2, in HSE06 and DD-PBE0, an electron lies in the film, away from the guest.", "At the highest top in cell 2, the program questions the state or energy in HSE06 and DD-PBE0 (gap_may_close).", "The highest top in cell 2 is the highest point of a pull or a band, as no saddle converged, so it's rough, and more often too high than too low.", "In cell 2 the guest leaves the film damaged, so a lower way probably exists, which may be a collective one."]}, "run_times": ["further relaxations at one charge, in r²SCAN at the searches' cutoff, in our DFT code, 2 runs (106 atoms): 175 to 181 s each on one H100.", "a stretch of the search for hops, in r²SCAN at the searches' cutoff, in our DFT code, 6 runs (106 atoms): 929 to 3,138 s each on one H100.", "searches for saddles and their ends with a learned potential, and not DFT, 4 runs (106 atoms): 631 to 728 s each on one shared H100.", "saddles from proposed paths, in r²SCAN at the searches' cutoff, in our DFT code (106 atoms): 399 s on one H100.", "bands that could complete a lower chain, in r²SCAN at the searches' cutoff, in our DFT code, 4 runs (106 atoms): 32 to 139 s each on one H100.", "single points in r²SCAN, with the search for lower states, in our DFT code, 8 runs (105 to 106 atoms): 66 to 872 s each on 8 vCPUs (AMD EPYC 9755).", "single points in r²SCAN, then r²SCAN+rVV10, then PBEsol, with the search for lower states, in our DFT code, 5 runs (106 atoms): 197 to 476 s each on 8 vCPUs (AMD EPYC 9755).", "single points in HSE06, then DD-PBE0, with the search for lower states, in our DFT code, 5 runs (106 atoms): 33 to 40 s each on one H100.", "relaxations of the film with the guest taken out, in r²SCAN at the searches' cutoff, in our DFT code, 2 runs (105 atoms): 336 to 339 s each on 4 vCPUs (AMD EPYC 9755)."]}